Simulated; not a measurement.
{"formula": "La3Mg4Ge4", "space_group": "Immm", "property": "plasma frequency and Fermi velocity", "method": {"name": "r²SCAN", "program": "The DFT code and BoltzTraP2 26.3.1", "known_error": "In our tests on 28 metals, its plasma frequencies missed the measured ones by 13% in the median and were mostly too high, most of all in the magnets Fe and FeSn, at 1.7 and 2.6 times the measured."}, "notes": ["BoltzTraP2 interpolated the bands from 372 irreducible k-points. The sums over the Fermi surface are at 300 K, without spin–orbit coupling. The plasma frequency is Drude's, unscreened. All electrons are taken to have one mean free path λ, which isn't calculated. Correlations that make electrons heavier are left out.", "These are the figures of the magnetic order that is given, and can change much with that order."], "caution": "The crystal's structure or ground state is in some doubt; see the notes after the results.", "structure": {"cell": {"a": 4.301, "b": 8.298, "c": 14.761}, "sites": [["La", "2a", 0, 0, 0], ["La", "4j", 0.5, 0, 0.3955], ["Mg", "8l", 0, 0.3125, 0.324], ["Ge", "4h", 0, 0.2254, 0.5], ["Ge", "4i", 0, 0, 0.2318]], "relaxed_in": "r²SCAN", "starting_structure": "a calculated one from the Alexandria database"}, "values": {"plasma_frequency_eV": 2.48, "rms_fermi_velocity_1e5_m_per_s": 4.52, "resistivity_times_mean_free_path_1e-16_ohm_m2": 40.0, "lowest_plasma_frequency_eV": 1.32, "highest_plasma_frequency_eV": 2.92, "resistivity_times_mean_free_path_along_best_axis_1e-16_ohm_m2": 28.9, "resistivity_times_mean_free_path_along_worst_axis_1e-16_ohm_m2": 119, "spin_polarisation_of_current_percent": 59}, "ground_state": {"method": "r²SCAN", "program": "dft", "energy_above_hull_meV_per_atom": 34, "magnetic_order": "ferromagnetic", "kind_of_order_is_decided_in_this_method": false}, "notes_on_the_results": {"notes": ["The plasma frequency is 2.92 eV along b, 2.85 along a and 1.32 along c, with a root mean square of 2.48.", "The resistivity times λ is 28.9 × 10⁻¹⁶ Ω m² along a, 31.2 along b and 119 along c, with a harmonic mean of 40.0.", "The mean plasma frequency is 2.21 eV for the majority spin and 1.12 eV for the minority spin, which add in squares. In these sums the two spins have 0.18 and 0.10 states per eV and atom, with root-mean-square velocities of 5.03 and 3.41 × 10⁵ m/s. With one relaxation time, the current's spin polarisation is 59%, in favour of the majority spin.", "The remaining notes are on the crystal's structure and ground state.", "The magnetic order is undecided, since a rougher run with opposed spins, which are slight within the atomic spheres, ended near or below parallel spins and wasn't followed up. DFT often gives a metal weak moments that the real one lacks, so this one's may not be real."]}, "run_times": {"this_property": ["r²SCAN single point with band energies, 5 runs (11 atoms, 384 k-points, spin-polarised): from 27 s (bands at 60 k-points) to 73 s (bands at 320 k-points) on 16 vCPUs (AMD EPYC), summing to 4.4 min.", "BoltzTraP2, band interpolation and Boltzmann transport, 3 runs (11 atoms): from 4 s (9 bands, 60 irreducible k-points) to 6 s (10 bands, 372 irreducible k-points) on 4 vCPUs (AMD EPYC), summing to 14 s.", "Together these used 71 vCPU-minutes."]}}